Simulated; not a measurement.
{"property": "XPS core-level shifts at a defect", "host": "monoclinic HfO₂", "formula": "HfO2", "space_group": "P2_1/c", "defect": "Sc on a site of Hf next to Si on a site of Hf", "symbol": "Sc_Hf–Si_Hf(-1)", "charge": -1, "series": ["Core-level shifts of Si in monoclinic HfO₂", "Core-level shifts of Sc in monoclinic HfO₂", "Core-level shifts of the host's atoms around a guest on a site of Hf next to Si on a site of Hf in monoclinic HfO₂"], "method": "Every value is calculated by DFT, and not measured, in the plane-wave PAW program VASP 6.6.1. The cell has 144 sites, on a lattice from r²SCAN in our DFT code, with one mean-value k-point, a cutoff of 410 eV and the PAW files Hf_sv_GW, O, Sc_sv and Si_GW. The start is the lowest state of this charge in an earlier search of many sites, shapes and spins, in r²SCAN and HSE06. Its relaxation is in the meta-GGA r²SCAN, as a closed shell. That state's bonds, charges and core levels are used to choose at most three atoms, within 5.5 Å of the defect. On that structure, r²SCAN, the screened hybrid HSE06 and the GGA PBEsol give each one's binding energy as the difference of two total energies (ΔSCF), without and with a whole core hole. Its electron leaves the cell, the valence electrons relax, and the atoms and the other core electrons are held. The hole has no spin, and there is no spin–orbit coupling. Such an energy holds a constant of the PAW file, so only its shift is given, from a reference in the same supercell. Our own code aligns each cell with the perfect one by its far atoms' core levels, and takes out the potential of a charged defect's images, as Kumagai and Oba's point charges (Phys. Rev. B 89, 195205) in the crystal's calculated static permittivity. Bader charges are from critic2, with the smooth valence density summed in the whole density's basins, so they can differ from all-electron ones. The warm-ups start from neutral atoms' density, which in a charged cell draws a harmless warning from VASP's mixer (BRMIX).", "definitions": "A positive shift is to a higher binding energy. It's that between two peaks of one sample, with one Fermi level, in the limit of few defects. A defect that moves the Fermi level also moves all the peaks together, which isn't counted. A charged defect's own potential is counted, with no screening by free carriers or by a nearby defect of the other sign. The initial-state part is from the Kohn–Sham core level in the ground state, and the screening part is the rest, which is negative where the electrons screen the hole better than at the reference. The final state is the one that an SCF with a closed shell reached, and there are no satellites, widths or intensities. Few atoms lie beside a dilute defect, so a shift doesn't show that its peak could be seen. A small v is a vacancy.", "lab_check": "This method missed its lab check, whose mark was a mean miss of 25%. On 36 shifts of a host's atom with one or two known bonds changed, r²SCAN's mean miss was 0.63 eV, or 56% of the measured shifts' mean size (59% in HSE06 and 52% in PBEsol). Of the 34 that were measured at 0.3 eV or more, it gave 33 the right sign and 1 almost no shift, but it gave the smaller shift of Si–H in silicon the wrong sign. All are lines of O, C, Si, Ge or As, so no metal's line was checked, and none was measured at a lone defect in a bulk crystal. They are of the same bond at a surface, at an interface or in a film, where its strain, screening and charge differ. Our shift was too large in 13 of the 14 where our defect was charged (mostly O–H), and too small in 15 of the 22 where it was neutral. On 6 shifts between two forms of a guest, mostly in heavily doped or implanted samples, r²SCAN's mean miss was 2.55 eV (89%), with every sign right. Most of that miss is from two shifts in SiO₂ between forms of opposite charge, which it made about 2.5 times too large.", "known_error": "In our tests in r²SCAN, a cell about twice as large moved 35 shifts at 16 charged defects by a mean 0.02 eV (1.5% of their mean size) and at most 0.08, and 12 shifts at 6 neutral ones by a mean 0.04 eV (6%) and at most 0.15, at a deep defect in silicon. A cutoff of 600 eV with harder PAW files for the light elements moved 20 shifts by a mean 0.01 eV (0.7%). Like atoms' core levels in the perfect cells differ by up to 0.04 eV, and mostly by under 0.01, so a shift of under 0.1 eV means little. Searching 61 defects again, with three times the random moves, found a lower state at 7 of their 183 stable charges (4%).", "notes": ["In our tests on a few gas molecules, the frozen core of this PAW file for Si made Si 2p shifts about 10% larger than all-electron ΔSCF's in PySCF with bonds to F or Cl, and about 20% with bonds to O."], "lines": [{"line": "Si 2p", "atom": "Si1", "which": "the defect's own Si", "neighbours_in_r²SCAN": "4 O at 1.63 to 1.72 Å", "Bader_charge_in_r²SCAN_e": 3.16, "against": "the line of Si_Hf(0) in the same crystal", "shift_eV": {"r²SCAN": -0.37, "HSE06": -0.38, "PBEsol": -0.35}, "agreement_between_methods": "The three methods agree on the sign. They span 0.03 eV, or 8% of their mean size.", "parts_in_r²SCAN_eV": {"initial_state": -0.38, "screening": 0.01}, "alignment_and_images_included_in_r²SCAN_eV": -0.23, "reference_sites_in_r²SCAN": [{"neighbours": "4 O at 1.64 to 1.73 Å", "Bader_charge_e": 3.15}]}, {"line": "Sc 2p", "atom": "Sc2", "which": "the defect's own Sc", "neighbours_in_r²SCAN": "7 O at 2.03 to 2.28 Å", "Bader_charge_in_r²SCAN_e": 2.11, "against": "the line of Sc_Hf(-1) in the same crystal", "shift_eV": {"r²SCAN": 0.28, "HSE06": 0.31, "PBEsol": 0.24}, "agreement_between_methods": "The three methods agree on the sign. They span 0.07 eV, or 25% of their mean size.", "parts_in_r²SCAN_eV": {"initial_state": 0.36, "screening": -0.08}, "alignment_and_images_included_in_r²SCAN_eV": -0.04, "reference_sites_in_r²SCAN": [{"neighbours": "7 O at 2.06 to 2.32 Å", "Bader_charge_e": 2.11}]}, {"line": "O 1s", "atom": "O3", "which": "the O whose bonds the defect changes most, or one of several such, which is on or near a site of its own, 1.6 Å from the nearest part of the defect", "neighbours_in_r²SCAN": "1 Si at 1.63 Å, 1 Hf at 2.04 Å and 1 Sc at 2.17 Å", "Bader_charge_in_r²SCAN_e": -1.48, "against": "the line of O on the same kind of site in the perfect crystal", "shift_eV": {"r²SCAN": 0.62, "HSE06": 0.61, "PBEsol": 0.56}, "shift_from_the_mean_line_of_all_its_sites_eV": {"r²SCAN": 0.37, "HSE06": 0.35, "PBEsol": 0.33}, "agreement_between_methods": "The three methods agree on the sign. They span 0.06 eV, or 10% of their mean size.", "parts_in_r²SCAN_eV": {"initial_state": 0.14, "screening": 0.48}, "alignment_and_images_included_in_r²SCAN_eV": -0.29, "reference_sites_in_r²SCAN": [{"share": 0.5, "neighbours": "4 Hf at 2.14 to 2.25 Å", "Bader_charge_e": -1.35, "shift_from_the_mean_eV": 0.24}, {"is_this_atom's": true, "share": 0.5, "neighbours": "3 Hf at 2.04 to 2.14 Å", "Bader_charge_e": -1.29, "shift_from_the_mean_eV": -0.24}]}], "structure_in_r²SCAN": {"shape": "One Si lies 0.54 Å from a 7-fold site of Hf, with 4 O at 1.63 to 1.72 Å. One Sc lies on a 7-fold site of Hf, with 7 O at 2.03 to 2.28 Å. Those two atoms are 2.97 Å apart.", "largest_force_eV_per_Å": 0.03, "triplet_above_the_closed_shell_at_this_structure_and_k_point_eV": 4.7, "nearest_and_most_shifted_atoms": {"columns": "atom, x, y and z (Å from the defect's middle), Bader charge (e), and initial-state shift (eV; Hf 4f, O 1s, Sc 2p and Si 2p) from its own site in the perfect crystal, or for one of the defect's own atoms from its reference", "rows": ["Si1 -0.963 0.183 -1.115 +3.16 -0.38", "Sc2 0.963 -0.182 1.116 +2.11 +0.36", "O3 0.299 -0.818 -0.853 -1.48 +0.14", "O4 -0.374 1.553 -1.862 -1.50 +0.36", "O5 -0.941 0.793 0.474 -1.48 +0.15", "O6 -1.994 -0.752 -2.119 -1.51 +0.06", "O7 -0.227 -1.660 1.848 -1.30 -0.46", "O8 1.628 1.316 2.507 -1.36 -0.33", "O9 2.559 -1.308 0.113 -1.35 -0.33", "O10 2.049 1.397 -0.114 -1.35 -0.25", "O11 2.137 -1.232 2.768 -1.35 -0.36", "O12 -2.721 -1.401 0.267 -1.30 -0.69", "O13 -2.799 1.553 -2.903 -1.30 -0.81", "O14 -3.312 1.499 0.007 -1.31 -0.93", "O15 0.685 -1.676 -3.404 -1.29 -0.13", "Hf16 0.542 -2.312 3.708 +2.64 -0.25", "Hf17 -3.705 2.828 -1.498 +2.65 -0.50", "Hf18 -4.141 -0.144 1.106 +2.65 -0.41", "Hf19 -1.922 -2.761 1.572 +2.63 -0.47"]}, "references": {"Sc_Hf(-1)": "One Sc lies on a 7-fold site of Hf, with 7 O at 2.06 to 2.32 Å.", "Si_Hf(0)": "One Si lies 0.52 Å from a 7-fold site of Hf, with 4 O at 1.64 to 1.73 Å."}, "primitive_cell_Å": ["5.1136 0.0000 -0.0068", "0.0000 5.1816 0.0000", "-0.8647 0.0000 5.2237"], "supercell_matrix": [[-1, 2, -1], [1, 2, 1], [2, -1, -1]], "nearest_image_Å": 12.4}, "run_times": ["r²SCAN relaxation in VASP, with core levels and a triplet's single point, 3 runs (144 atoms): 533 to 871 s each on 16 vCPUs (Intel Xeon).", "r²SCAN relaxation of the perfect cell in VASP, with core levels and Bader charges (144 atoms): 341 s on 16 vCPUs (AMD EPYC).", "r²SCAN single point in VASP, and its Bader charges in critic2, 4 runs (144 atoms): 196 to 478 s each on 16 vCPUs (AMD EPYC, Intel Xeon).", "r²SCAN single points without a core hole and with each, in VASP, from a semilocal warm-up, 4 runs (144 atoms): 379 to 2,017 s each on 16 vCPUs (AMD EPYC).", "HSE06 single point without a core hole, in VASP, from a semilocal warm-up, 4 runs (144 atoms): 1,096 to 2,164 s each on 16 vCPUs (AMD EPYC, Intel Xeon).", "HSE06 single point with a core hole, in VASP, from a semilocal warm-up, 7 runs (144 atoms): 1,254 to 2,163 s each on 16 vCPUs (AMD EPYC, Intel Xeon).", "PBEsol single points without a core hole and with each, in VASP, from a semilocal warm-up, 4 runs (144 atoms): 199 to 928 s each on 16 vCPUs (AMD EPYC).", "PBEsol single point without a core hole, in VASP, from a semilocal warm-up (144 atoms): 222 s on 16 vCPUs (AMD EPYC)."]}